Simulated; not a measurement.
{"formula": "C5H8LiNO4", "space_group": "P1", "property": "Seebeck coefficient against doping and temperature", "of": {"carriers": "electrons"}, "method": {"name": "Boltzmann equation at a constant relaxation time, on r²SCAN's bands with spin–orbit coupling and without rVV10", "program": "The DFT code and BoltzTraP2 26.3.1", "known_error": "In our only tests with gaps over 1 eV in r²SCAN, on three oxides and TiCoSb, whose gaps reach 2.2 eV, it fell short of all 14 measured coefficients, typically by a third."}, "notes": ["BoltzTraP2 interpolated the bands from 107 k-points that symmetry leaves distinct, and misses further points near the edges by about 1 meV.", "Each mass is that of one parabolic band with as many electrons and the same conductivity or Seebeck coefficient.", "The values without an axis are for grains of all orientations side by side. In so low a symmetry the axes are the conductivity's principal ones, which are found anew at each doping and temperature.", "While one sign of carrier conducts, the coefficient depends on how the relaxation time changes with energy, and not on its length. The second set of values has scattering in proportion to the density of states, which in doped crystals missed measurements by more, nearly always falling short, and sometimes had the wrong sign.", "The highest power factor is sought among the dopings of 10¹⁷ to 10²¹ per cm³ that give the coefficient the carriers' own sign, and leave the Fermi level within 0.5 eV of the gap.", "Doping only moves the Fermi level in the static crystal's bands, which is crude at 10²¹ per cm³. Phonon drag and polarons are left out, and whether the crystal can be so doped or so heated isn't calculated.", "The remaining notes are on the crystal's structure and ground state.", "The gap in r²SCAN+rVV10 is typically 20 to 30% too narrow, by our tests."], "caution": "Some of these results are doubtful; see the notes after them.", "values": {"net_doping_per_cm3": [1e+18, 1e+19, 1e+20, 1e+21], "seebeck_coefficient_microvolt_per_K": {"300 K": [-697, -498, -301, -110], "600 K": [-755, -556, -358, -160], "900 K": [-788, -589, -391, -192]}, "seebeck_coefficient_with_scattering_by_density_of_states_microvolt_per_K": {"300 K": [-650, -452, -257, -84], "600 K": [-725, -527, -329, -134], "900 K": [-763, -565, -366, -168]}, "seebeck_coefficient_by_axis_microvolt_per_K": {"best conducting": {"300 K": [-701, -503, -306, -121], "600 K": [-757, -558, -360, -159], "900 K": [-782, -583, -384, -183]}, "second": {"300 K": [-691, -492, -293, -92], "600 K": [-744, -546, -348, -151], "900 K": [-786, -587, -389, -193]}, "third": {"300 K": [-694, -496, -298, -106], "600 K": [-775, -576, -379, -190], "900 K": [-823, -625, -427, -233]}}, "conductivity_over_relaxation_time_1e18_per_ohm_m_s": {"300 K": [0.0043, 0.043, 0.42, 3.4], "600 K": [0.0027, 0.027, 0.27, 2.3], "900 K": [0.0019, 0.019, 0.18, 1.6]}, "conductivity_over_relaxation_time_by_axis_1e18_per_ohm_m_s": {"best conducting": {"300 K": [0.0071, 0.071, 0.7, 6.0], "600 K": [0.0046, 0.046, 0.46, 4.0], "900 K": [0.0032, 0.032, 0.31, 2.8]}, "second": {"300 K": [0.0045, 0.045, 0.44, 3.3], "600 K": [0.0026, 0.026, 0.25, 2.1], "900 K": [0.0017, 0.017, 0.17, 1.5]}, "third": {"300 K": [0.0013, 0.013, 0.13, 0.98], "600 K": [0.00086, 0.0086, 0.085, 0.74], "900 K": [0.00068, 0.0067, 0.067, 0.62]}}, "fermi_level_above_the_conduction_band_bottom_eV": {"300 K": [-0.15, -0.1, -0.03, 0.04], "600 K": [-0.37, -0.25, -0.13, 0.01], "900 K": [-0.6, -0.42, -0.24, -0.05]}, "conductivity_mass_in_electron_masses": {"300 K": [6.5, 6.5, 6.7, 8.3], "600 K": [10, 10, 11, 12], "900 K": [15, 15, 15, 17]}, "seebeck_mass_in_electron_masses": {"300 K": [4.8, 4.8, 4.8, 4.0], "600 K": [3.8, 3.8, 3.7, 3.3], "900 K": [3.3, 3.3, 3.2, 3.0]}, "highest_power_factor_over_relaxation_time_1e10_W_per_m_K2_s": {"300 K": 5.4, "600 K": 6.1, "900 K": 6.0}, "doping_at_that_power_factor_per_cm3": {"300 K": 4e+20, "600 K": 7e+20, "900 K": 1e+21}, "seebeck_coefficient_at_that_power_factor_microvolt_per_K": {"300 K": -182, "600 K": -196, "900 K": -196}, "gap_of_these_bands_eV": 5.5}, "structure": {"cell": {"a": 5.277, "b": 7.796, "c": 7.805, "alpha": 90.2, "beta": 106.76, "gamma": 95.83}, "sites": [["Li", "1a", 0.0015, 0.0018, -0.0043], ["Li", "1a", 0.2017, 0.5228, 0.4425], ["C", "1a", 0.1138, 0.8773, 0.3643], ["C", "1a", 0.181, 0.3556, 0.0857], ["C", "1a", 0.3327, 0.6692, 0.9114], ["C", "1a", 0.4161, 0.8572, 0.8875], ["C", "1a", 0.4639, 0.394, 0.0715], ["C", "1a", 0.5355, 0.587, 0.0595], ["C", "1a", 0.6825, 0.187, 0.5189], ["C", "1a", 0.7002, 0.3813, 0.5472], ["C", "1a", 0.8687, 0.9321, 0.4096], ["C", "1a", 0.9149, 0.1232, 0.4674], ["O", "1a", 0.0219, 0.2504, 0.971], ["O", "1a", 0.1254, 0.4325, 0.2078], ["O", "1a", 0.1667, 0.9427, 0.2313], ["O", "1a", 0.2351, 0.9592, 0.8536], ["O", "1a", 0.2493, 0.7747, 0.4682], ["O", "1a", 0.515, 0.44, 0.5948], ["O", "1a", 0.6535, 0.9041, 0.8979], ["O", "1a", 0.8899, 0.4762, 0.5181], ["N", "1a", 0.5006, 0.2954, 0.9189], ["N", "1a", 0.8088, 0.8225, 0.5521], ["H", "1a", 0.097, 0.1458, 0.5792], ["H", "1a", 0.1384, 0.6584, 0.9365], ["H", "1a", 0.3057, 0.6045, 0.7816], ["H", "1a", 0.3886, 0.1749, 0.8965], ["H", "1a", 0.4538, 0.3588, 0.7994], ["H", "1a", 0.495, 0.1498, 0.4143], ["H", "1a", 0.545, 0.646, 0.1887], ["H", "1a", 0.6015, 0.3501, 0.1925], ["H", "1a", 0.657, 0.1276, 0.6408], ["H", "1a", 0.6105, 0.8208, 0.5472], ["H", "1a", 0.7019, 0.2755, 0.9452], ["H", "1a", 0.734, 0.6094, 0.0418], ["H", "1a", 0.6957, 0.9113, 0.2912], ["H", "1a", 0.8421, 0.694, 0.5361], ["H", "1a", 0.9329, 0.8665, 0.676], ["H", "1a", 0.9511, 0.1958, 0.3558]], "relaxed_in": "r²SCAN+rVV10", "starting_structure": "a measured one from the Crystallography Open Database"}, "ground_state": {"method": "r²SCAN+rVV10", "program": "dft", "energy_above_hull_meV_per_atom": 85, "magnetic_order": "none"}, "notes_on_the_results": {"notes": ["The electrons are so heavy that they may hop rather than move in bands, which the calculation assumes.", "The bands have a gap of 5.50 eV, against a gap of 5.50 eV without spin–orbit coupling.", "Within 0.3 eV of their bottom, the conduction bands have minima at the zone-boundary point k = (−0.5, 0.5, 0.5) (one valley), at a point near k = (0.5, 0.23, −0.21) (2 valleys, 0.16 eV higher) and at a point near k = (0.19, −0.02, 0.33) (2 valleys, 0.28 eV higher). Here k is in the reciprocal axes of the conventional cell. Valleys with a barrier of under 15 meV between them count as one."]}, "run_times": {"this_property": ["r²SCAN single point, 2 runs (38 atoms): 9 s (32 k-points) and 24 s (144 k-points) on 16 vCPUs (AMD EPYC).", "r²SCAN single point with band energies, 3 runs (38 atoms, 32 k-points): from 9 s (bands at 15 k-points) to 24 s (bands at 129 k-points) on 16 vCPUs (AMD EPYC), summing to 56 s.", "r²SCAN+SOC single point with band energies, 2 runs (38 atoms, 32 k-points): 66 s (bands at 74 k-points) and 70 s (bands at 73 k-points) on 16 vCPUs (AMD EPYC).", "BoltzTraP2, band interpolation and Boltzmann transport (38 atoms, 32 bands, 107 irreducible k-points): 7 s on 4 vCPUs (Intel Xeon).", "BoltzTraP2, band interpolation and search for valleys (38 atoms, 32 bands, 107 irreducible k-points): 3 s on 4 vCPUs (Intel Xeon).", "Together these used 61 vCPU-minutes."]}}